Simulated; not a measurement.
{"formula": "Sm", "space_group": "Fm-3m", "property": "Bader charges", "method": {"name": "r²SCAN, with Bader's analysis of the density", "program": "our DFT code", "known_error": "In our tests on ten compounds of lanthanides with 4f in the core, our DFT code's charge on the lanthanide was 0.03 to 0.08 e higher than VASP's, and no other element's differed by more."}, "notes": ["A Bader charge is not an oxidation state: in a salt it's usually smaller, and in an alloy it also counts how the atoms share the space.", "Our own script averages the atoms' charges, and gives any maximum of the density on a bond between two like atoms of a non-metal or metalloid to those atoms.", "Electrons between the atoms, as in an electride, count as an atom's unless the density has a maximum there.", "The remaining notes are on the crystal's structure and ground state.", "Sm is calculated as trivalent, with its 4f electrons held in the core, so their moment and levels are left out. Its PAW file is pslibrary's, regenerated with an added f projector that was set by agreement with VASP."], "values": {"mean_charges_e": {"Sm": 0.01}, "mean_basin_volumes_Å3": {"Sm": 33.7}}, "structure": {"cell": {"a": 5.133}, "sites": [["Sm", "4a", 0, 0, 0]], "relaxed_in": "r²SCAN", "starting_structure": "a calculated one from the Open Quantum Materials Database"}, "ground_state": {"method": "r²SCAN", "program": "our DFT code", "energy_above_hull_meV_per_atom": 15, "magnetic_order_without_4f_moments": "none"}, "notes_on_the_results": {"notes": ["The remaining notes are on the crystal's structure and ground state.", "The crystal lies 15 meV per atom above another structure of this formula, a measured one (COD 1540173) in space group P6_3/mmc."]}, "run_times": {"this_property": ["Our DFT code, r²SCAN single point with Bader charges (1 atom, 18×18×18 k-mesh): 3 s on 4 vCPUs (AMD EPYC)."]}}